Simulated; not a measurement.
{"formula": "Ti2SbSe2", "space_group": "R-3m", "property": "magnetic moments under pressure", "method": {"name": "r²SCAN+rVV10, from cells of slightly less and more volume with the shape and atoms relaxed, at 0 K", "program": "dft", "known_error": "In our tests of r²SCAN on three strongly magnetic metals, the net moment's fall with pressure was within 12% of the measured one in two of them, but three times too small in YFe₂, and in 29 crystals whose d ln m/d ln V was 1 or more, another meta-GGA found no magnetic order in half, and typically differed by a factor of two in the rest."}, "notes": ["Its molecules, chains or layers are only weakly bound to one another, so the modulus, and any slope per GPa, is rough.", "The values leave out spin–orbit coupling.", "The remaining notes are on the crystal's structure and ground state.", "r²SCAN+rVV10 can give a metal moments that are too large, or that the real one lacks, and can choose the wrong order."], "caution": "The crystal's structure or ground state is in some doubt; see the notes after the results.", "structure": {"cell": {"a": 3.658, "c": 28.868}, "sites": [["Ti", "6c", 0, 0, 0.3996], ["Sb", "3a", 0, 0, 0], ["Se", "6c", 0, 0, 0.2195]], "relaxed_in": "r²SCAN+rVV10", "starting_structure": "a guess, made by putting other elements into a structure that a learned potential had relaxed, and scaling its cell"}, "values": {"log_moment_slope_with_log_volume": 0.77, "hydrostatic_bulk_modulus_GPa": 40.0}, "ground_state": {"method": "r²SCAN+rVV10", "program": "dft", "energy_above_hull_meV_per_atom": 153, "magnetic_order": "antiferromagnetic", "kind_of_order_is_decided_in_this_method": false}, "notes_on_the_results": {"notes": ["With 2% less and more volume (steps of 0.02 in ln V), and the shape and atoms relaxed, in the same magnetic order, the pressure changes by +0.89 and −0.71 GPa, which is a bulk modulus of 40.0 GPa. Each 1% of volume changes a by 0.24% and c by 0.52%.", "The integral of the spin density's size, which is 0.29 μB per atom, changes by −1.62% when squeezed and by +1.47% when stretched, so d ln m/d ln V is 0.77.", "The remaining notes are on the crystal's structure and ground state.", "The crystal's relaxation moved far from the starting structure.", "The magnetic order is undecided, since the lowest states are too close to rank with confidence."]}, "run_times": {"this_property": ["r²SCAN+rVV10 relaxation in a fixed cell, 7 runs (10 atoms, 392 k-points, spin-polarised): from 11 s (1 step) to 34 s (4 steps) on 16 vCPUs, summing to 2.4 min."]}}